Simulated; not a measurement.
{"formula": "La6BO6N3", "space_group": "Cmcm", "property": "lattice thermal conductivity", "of": {"temperature_K": 300}, "method": {"name": "harmonic phonons by finite displacements in r²SCAN", "program": "Our DFT code for the forces and phonopy 4.13 for the interpolation, with our own scripts for the force constants and sums", "known_error": "In our tests of r²SCAN, 11 of 136 crystals with a measured structure had an imaginary mode, and in 7 crystals whose lowest mode was at 20i to 73i cm⁻¹, VASP's lay within 9 cm⁻¹ of it."}, "notes": ["The remaining notes are on the crystal's structure and ground state.", "The gap in r²SCAN is typically 20 to 30% too narrow, by our tests."], "caution": "Some of these results are doubtful; see the notes after them.", "structure": {"cell": {"a": 3.671, "b": 25.01, "c": 10.969}, "sites": [["La", "4c", 0, 0.0479, 0.25], ["La", "4c", 0, 0.8009, 0.25], ["La", "8f", 0, 0.1872, 0.0689], ["La", "8f", 0, 0.4322, 0.0659], ["B", "4c", 0, 0.6406, 0.25], ["O", "4a", 0, 0, 0], ["O", "4c", 0, 0.4873, 0.25], ["O", "8f", 0, 0.1235, 0.6069], ["O", "8f", 0, 0.2827, 0.0916], ["N", "4c", 0, 0.6993, 0.25], ["N", "8f", 0, 0.389, 0.6341]], "relaxed_in": "r²SCAN", "starting_structure": "a measured one from the Crystallography Open Database"}, "values": {"conductivity_W_per_m_K": null}, "ground_state": {"method": "r²SCAN", "program": "our DFT code", "energy_above_hull_meV_per_atom": 0, "magnetic_order": "none"}, "notes_on_the_results": {"notes": ["No conductivity was calculated, since the Boltzmann equation needs every phonon to be real.", "There are imaginary modes at 3 of the 6 wavevectors that were calculated. The lowest calculated mode is 50i cm⁻¹ at Γ. It has 52% of its kinetic energy on La and 47% on O, and moves the atoms mostly along c. O moves furthest. So the crystal would distort at 0 K, unless zero-point motion prevents it. Heat can make such a structure stable, which harmonic phonons can't show."]}, "run_times": {"this_property": ["Our DFT code, r²SCAN single point, 138 runs: from 26 s (32 atoms, 80 k-points) to 1.8 min (64 atoms, 40 k-points) on 16 vCPUs (AMD EPYC), summing to 3.0 h.", "Our DFT code, r²SCAN DFPT permittivity and Born charges with their ground state (32 atoms, 60 k-points, further k-points of its own for the field's response): 3.1 min on 16 vCPUs (AMD EPYC).", "phonopy, phonon spectrum and thermal properties from given force constants (32 atoms): 27 s on 4 vCPUs (Intel Xeon).", "phonopy, phonon density of states from given force constants (32 atoms): 7 s on 4 vCPUs (Intel Xeon).", "Together these used 48 vCPU-hours."]}}